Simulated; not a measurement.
{"fragment": "O", "formula": "O", "covered_by": "O*, 8 in the cell, or 5.0 a nm²", "face": "Ru(0001)", "about": "Part of a network of reactions for the thermal atomic layer deposition of Ru on itself. The slab was cut from the crystal at rev-vdW-DF2's lattice (a = 2.711, c = 4.276 Å), and is 6.4 Å thick, with its lowest 50% of atoms held. In rev-vdW-DF2's tests of this slab with Cl, CO and an adatom, a finer k-mesh than the energies' moved an energy of adsorption by up to 0.01 eV (0.5%), a wider cell (where the site was the same) by 0.01 eV (0.6%), and more held layers by 0.07 eV (3.3%), where the percentages are of those energies' mean size.", "method": "Plane-wave PAW DFT in our DFT code. rev-vdW-DF2 made the structures and vibrations, from starts that learned potentials proposed, and r²SCAN+rVV10, optB88-vdW and RPBE are single points on those structures. optB88-vdW is close kin to rev-vdW-DF2, so their agreement shows little. RPBE has no dispersion, so it binds large fragments too weakly, to the slab and to each other. A star marks what is adsorbed. Energies are electronic, with no zero-point energy unless they say so. PET-MAD ran with D3 dispersion. The slab is Ru100, with its lowest 50 atoms held, in a cell of 1.59 nm² by 20 Å, with a dipole correction. Its k-mesh is 2×2 shifted for structures and 3×3 shifted for energies, which are extrapolated from a Gaussian smearing of 0.2 eV. Each energy had a search for lower electronic states. rev-vdW-DF2's also tested for a magnet, and the other methods have spin only where it found one. In a bond or a structure the slab's atoms are marked (s) and the layer's (l), and z is from the slab's highest atom under the layer alone. Atoms count as bonded within 1.22 times the sum of their covalent radii plus 0.1 Å, and hollows of different stacking aren't told apart. Wavenumbers are with the slab held still, so by the reduced mass the stretch of a bond to one of its atoms is too low, by up to about half where that atom is much the lighter. The layer is held still too, so the stretch of a heavy atom's bond to one of its light atoms can be several times too low. The layer's copies are spectators, and whatever the equation names is added to them. Every structure has that same count, which stay whole on the slab but are arranged anew, and its energy is taken against the layer alone, as its own search arranged it, which needn't be the lowest way. What is added can squeeze the spectators into the rest of a small cell, which can cost more than on a wide face at this coverage. Only a metal atom that is added, bare or in a complex, may bond to spectators, and not if one of its ligands is their like. Any other bond to one counts as another species, and so as another step. Whether such a layer would form, or last at a process's temperature, isn't tested here.", "the_layer_alone_in_rev-vdW-DF2": {"copies_by_their_bonds": {"O to 3 Ru": 8}}, "known_errors": ["Against 9 binding energies of H, O and small molecules on Ru, Rh and Ir, derived from measurements, the mean absolute error was 0.33 eV (29% of the mean size) in rev-vdW-DF2, 0.49 (43%) in r²SCAN+rVV10, 0.33 (29%) in optB88-vdW and 0.29 (25%) in RPBE. In rev-vdW-DF2, all of them were too strong. RPBE's error is mostly that of NH₃ and two alkanes, which it binds too weakly or not at all. In rev-vdW-DF2, 7 differences between them of over 0.2 eV (0.61 on average) were 25% off, and 100% had the right sign. So rev-vdW-DF2 missed our pass mark (0.2 eV and 25%, with differences under 50% off and 85% right in sign). Trends between faces are barely tested. No measured case had a halogen, a precursor or a large ligand, or was on Mo or a compound.", "That check is of clean faces. Among spectators only two values were checked, water's binding among O on Ru and CO's barrier to burning among O on Rh (with 0.44 of a layer, against the measured 0.5), and the mean absolute error was 0.18 eV (20% of the mean size) in rev-vdW-DF2, 0.33 (37%) in r²SCAN+rVV10, 0.18 (21%) in optB88-vdW and 0.27 (30%) in RPBE. These are too few for a pass.", "A lower arrangement may exist. A fragment that is no step's reactant has seldom had such a start.", "Of 161 random states and tops on covered faces, a search twice as long from another seed found one lower by over 0.1 eV for 29 (18%), by 1.12 eV at most, and only a higher one for 25. It found one for 1 of the 2 that had none.", "In 14 random cases with no spin in the narrower cells, VASP's r²SCAN+rVV10 gave the saddles' heights over their two ends within 0.008 eV of this program's on average (1.0% of their mean size), and 0.04 eV at worst."], "search": "The learned potential PET-MAD relaxed 56 starts, and then 32 changes to the lowest. Another learned potential relaxed the lowest again. DFT relaxed 5 of the proposed structures.", "reaction": "H2O(g) → O* + H2(g)", "its_energy_eV": {"covered": {"rev-vdW-DF2": -0.08, "r²SCAN+rVV10": -0.14, "optB88-vdW": -0.1, "RPBE": 0.4, "range": "0.54 eV, 300% of their mean size (0.06 eV without RPBE)", "signs": "differ, but only by RPBE's"}, "clean": {"rev-vdW-DF2": -0.63, "r²SCAN+rVV10": -0.72, "optB88-vdW": -0.68, "RPBE": -0.18}}, "rise_from_the_clean_face_eV": {"rev-vdW-DF2": 0.55, "r²SCAN+rVV10": 0.58, "optB88-vdW": 0.58, "RPBE": 0.58, "range": "0.03 eV, 5% of their mean size (0.03 eV without RPBE)", "signs": "agree"}, "in_rev-vdW-DF2": {"bonded": "O to 3 Ru", "bonded_on_the_clean_face": "O to 3 Ru", "bonds_to_the_slab_Å": {"O1–Ru(s)": [1.98, 2.0, 2.02]}, "bader_charge_e": -0.79, "work_function_eV": {"the_layer_alone": 5.69, "with_it": 5.78}, "wavenumbers_cm-1": "377 421 507", "to_the_nearest_spectators_Å": ["O1–O(l) 2.78", "O1–O(l) 2.82", "O1–O(l) 2.97"], "structure_Å": "O1 0.00 0.00 1.21; Ru(s) -1.31 -0.88 -0.01; Ru(s) 1.41 -0.86 0.04; Ru(s) 0.06 1.50 -0.08; O(l) -2.78 -0.03 1.12; O(l) 2.82 0.04 1.19; O(l) 1.43 -2.61 1.16"}, "notes": ["Some of the clean face's values are from a cell of another width."], "run_times": ["a search for a fragment's layers with the learned potential PET-MAD (137 atoms): 3,325 s on 16 vCPUs (AMD EPYC).", "anneals by molecular dynamics, and relaxations with a learned potential, and not DFT (108 atoms): 91 s on one shared H100.", "relaxations with a learned potential, and not DFT, 2 runs (108 to 109 atoms): 1 s each on one shared H100.", "rev-vdW-DF2 relaxation of a slab in our DFT code, 9 runs (108 to 109 atoms): 67 to 279 s each on 16 vCPUs (AMD EPYC, Intel Xeon).", "rev-vdW-DF2 single point on a slab in our DFT code, with a search for lower electronic states, 4 runs (108 to 109 atoms): 40 to 655 s each on 16 vCPUs (AMD EPYC).", "a search for a fragment's poses with the learned potential PET-MAD (101 atoms): 40 s on 16 vCPUs (AMD EPYC).", "a search for a fragment's poses among spectators with the learned potential PET-MAD (109 atoms): 100 s on 16 vCPUs (AMD EPYC).", "r²SCAN+rVV10 single point on a slab in our DFT code, with a search for lower electronic states, 2 runs (108 to 109 atoms): 309 to 324 s each on 16 vCPUs (AMD EPYC).", "optB88-vdW single point on a slab in our DFT code, with a search for lower electronic states, 2 runs (108 to 109 atoms): 71 to 86 s each on 16 vCPUs (AMD EPYC).", "RPBE single point on a slab in our DFT code, with a search for lower electronic states, 2 runs (108 to 109 atoms): 61 to 95 s each on 16 vCPUs (AMD EPYC).", "rev-vdW-DF2 force constants of an adsorbate by finite differences in our DFT code (109 atoms): 138 s on 16 vCPUs (AMD EPYC)."]}